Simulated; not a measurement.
{"formula": "Ba12Pt5Au", "space_group": "C2/m", "property": "Bader charges", "method": {"name": "r²SCAN+rVV10, with Bader's analysis of the density", "program": "our DFT code", "known_error": "In our tests on over 100 crystals, our DFT code's and VASP's mean charges of an element differed by 0.01 e in the median, and by about 0.3 e at most, in perchlorates, where our DFT code's match a calculation with all the electrons."}, "notes": ["Sites are numbered by element in the order of the structure's list, and are given only where an element's atoms differ by 0.05 e or more.", "A Bader charge is not an oxidation state: in a salt it's usually smaller, and in an alloy it also counts how the atoms share the space.", "Our own script averages the atoms' charges, and gives any maximum of the density on a bond between two like atoms of a non-metal or metalloid to those atoms.", "Electrons between the atoms, as in an electride, count as an atom's unless the density has a maximum there.", "The values leave out spin–orbit coupling."], "structure": {"cell": {"a": 7.918, "b": 13.713, "c": 15.187, "beta": 80.07}, "sites": [["Ba", "4i", 0.1156, 0, 0.615], ["Ba", "4i", 0.2969, 0, 0.1111], ["Ba", "8j", 0.2035, 0.1666, 0.8889], ["Ba", "8j", 0.1351, 0.3269, 0.6149], ["Pt", "2a", 0, 0, 0], ["Pt", "4g", 0, 0.3333, 0], ["Pt", "4h", 0, 0.1667, 0.5], ["Au", "2d", 0, 0.5, 0.5]], "relaxed_in": "r²SCAN+rVV10", "starting_structure": "a calculated one from the Alexandria database"}, "values": {"mean_charges_e": {"Ba": 0.86, "Pt": -1.77, "Au": -1.49}, "charges_of_unlike_sites_e": {"Ba1": 0.84, "Ba2": 0.89, "Ba3": 0.89, "Ba4": 0.83}, "mean_basin_volumes_Å3": {"Ba": 45.6, "Pt": 43.7, "Au": 46.4}}, "ground_state": {"method": "r²SCAN+rVV10", "program": "our DFT code", "energy_above_hull_meV_per_atom": 2, "magnetic_order": "none"}, "run_times": {"this_property": ["Our DFT code, r²SCAN+rVV10 single point with Bader charges (18 atoms, 120 k-points): 2.1 min on 16 vCPUs (AMD EPYC)."]}}